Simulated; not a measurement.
{"formula": "V2O5", "space_group": "P2_1/m", "property": "surface energy and band edges", "of": {"face": "(0 0 1)", "termination": "half a plane of O, with O at 1.37 Å beneath it as cut"}, "method": {"name": "r²SCAN+rVV10 on a slab, with HSE06 for the band edges that are marked so", "program": "dft", "known_error": "In our tests on ten faces, ionisation energies were on average 0.4 eV off in HSE06 and 0.8 in r²SCAN, and up to 1.1 and 1.7 too low (MgO), and seven faces' affinities 0.3 and 0.4 eV off on average, and up to 0.9 and 1.2; the surface energy is untested."}, "notes": ["Layers, chains or molecules can stay where the learned potential left them, with forces under the limit, so the outer atoms' moves are unsure.", "The cut leaves half of one plane on each side, and a face that ends in a whole plane can have very different values.", "The cut breaks no bond between nearest neighbours.", "The slab is bare and stoichiometric. A learned potential (PET-OMat) chose its cut and starting positions, from which r²SCAN+rVV10 relaxed it, with its middle held. A reconstruction may have been missed.", "The remaining notes are on the crystal's structure and ground state.", "The measured crystal that matches it was made under high pressure, and may be only metastable at normal pressure.", "A real form can lie above another if it is made at high pressure or temperature. DFT can also misrank two forms, as r²SCAN puts rutile above anatase, and hcp Co above bcc.", "The gap in r²SCAN+rVV10 is typically 20 to 30% too narrow, by our tests."], "caution": "The crystal's structure or ground state is in some doubt; see the notes after the results.", "structure": {"cell": {"a": 6.261, "b": 3.537, "c": 7.043, "beta": 90.46}, "sites": [["V", "2e", 0.1953, 0.25, 0.4002], ["V", "2e", 0.742, 0.25, 0.2181], ["O", "2e", 0.0369, 0.25, 0.1983], ["O", "2e", 0.261, 0.25, 0.6958], ["O", "2e", 0.4397, 0.25, 0.3242], ["O", "2e", 0.6765, 0.25, 0.0038], ["O", "2e", 0.8542, 0.25, 0.5325]], "relaxed_in": "r²SCAN+rVV10", "starting_structure": "a measured one from the Crystallography Open Database", "slab": {"atoms": 42, "thickness_A": 21.1, "surface_cell": {"a": 3.54, "b": 6.26, "gamma": 90.0}}}, "values": {"surface_energy_J_per_m2": 0.2, "cleavage_energy_meV_per_A2": 25.5, "ionisation_energy_eV": 9.05, "electron_affinity_eV": 7.25, "ionisation_energy_hse06_eV": 9.72, "electron_affinity_hse06_eV": 6.83, "gap_at_face_eV": 1.8, "tensile_surface_stress_averaged_over_directions_N_per_m": 0.2, "outer_atoms_move_out_from_slab_middle_A": {"O": 0.0}}, "measured": ["Measured on V2O5 (Pmmn): electron affinity 6.46 eV."], "ground_state": {"method": "r²SCAN+rVV10", "program": "dft", "energy_above_hull_meV_per_atom": 16, "magnetic_order": "none"}, "notes_on_the_results": {"notes": ["The remaining notes are on the crystal's structure and ground state.", "The crystal lies 16 meV per atom above another structure of this formula, one from our own calculations in space group P4/n."]}, "run_times": {"this_property": ["The learned potential PET-OMat, first guess at the structure, which DFT may not use (14 atoms): 9 s on 4 vCPUs (AMD EPYC).", "The learned potential PET-OMat, screening and relaxations of candidate slabs, 3 runs (at most 128 atoms): from 3.0 min (1 face) to 9.7 min (15 faces) on 16 vCPUs (AMD EPYC), summing to 18 min.", "r²SCAN+rVV10 relaxation in a fixed cell, 6 runs (cell with vacuum): from 11 s (28 atoms, 15 k-points, 6 steps) to 46 s (84 atoms, 10 k-points, 6 steps) on 16 vCPUs (AMD EPYC), summing to 3.3 min.", "r²SCAN+rVV10 single point, 8 runs (cell with vacuum): from 10 s (56 atoms, 4 k-points) to 46 s (56 atoms, 12 k-points) on 16 vCPUs, summing to 3.3 min.", "r²SCAN+rVV10 single point, 4 runs: from 11 s (14 atoms, 96 k-points) to 14 s (28 atoms, 8 k-points, cell with vacuum) on 4 vCPUs, summing to 51 s.", "r²SCAN+rVV10 single point with band energies, 3 runs (cell with vacuum): from 27 s (42 atoms, 24 k-points, bands at 28 k-points) to 64 s (84 atoms, 12 k-points, bands at 23 k-points) on 16 vCPUs (AMD EPYC), summing to 2.5 min.", "r²SCAN+rVV10 single point with band energies, 2 runs (14 atoms, bands at 1 k-point): 6 s (48 k-points) and 8 s (72 k-points) on 4 vCPUs (AMD EPYC).", "HSE06 single point with band energies (14 atoms, 72 k-points, bands at 6 k-points): 20 s on 16 vCPUs (AMD EPYC).", "HSE06 single point, 3 runs (cell with vacuum): from 2.4 min (28 atoms, 8 k-points) to 12 min (56 atoms, 4 k-points) on 16 vCPUs, summing to 23 min.", "Together these used 13 vCPU-hours.", "These runs were for 3 cuts of its faces together."]}}